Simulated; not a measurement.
{"formula": "PtCrGeO6", "space_group": "P4_2nm", "property": "magnetocrystalline anisotropy and orbital moments", "method": {"name": "r²SCAN with spin–orbit coupling, in the projected form, by second variation, without the spins' canting", "program": "dft", "known_error": "Our tests hardly cover such a crystal, and so don't give its error. r²SCAN has no unique form for spins that can tilt. On 60 random magnets with small cells, in the DFT code but with older PAW data and coarser k-meshes, the spin–orbit part in its multicollinear form, which we trust less, differed from the projected form's by a median of 21%, and had the other sign for 6."}, "notes": ["With so heavy an element, second variation can be a third off a self-consistent result.", "The anisotropy is for 0 K, and includes the dipolar energy. We haven't tested the orbital moments against measurements.", "An element's sites are numbered as they come in the structure.", "The remaining notes are on the crystal's structure and ground state.", "r²SCAN can choose the wrong magnetic order, or give one to a crystal that really has none."], "caution": "Some of these results are doubtful; see the notes after them.", "structure": {"cell": {"a": 4.453, "c": 8.969}, "sites": [["Pt", "2a", 0, 0, 0], ["Cr", "2a", 0, 0, 0.3334], ["Ge", "2a", 0, 0, 0.6653], ["O", "4c", 0.1867, 0.1867, 0.5019], ["O", "4c", 0.1968, 0.1968, 0.8264], ["O", "4c", 0.1996, 0.1996, 0.1728]], "relaxed_in": "r²SCAN", "starting_structure": "a calculated one from the Alexandria database"}, "values": {"anisotropy_constant_MJ_per_m3": -0.27, "anisotropy_energy_meV_per_magnetic_atom": -0.15, "easy_plane_at_right_angles_to": "c", "direction_is_clear_of_the_known_error": null, "field_that_turns_it_out_of_the_plane_T": 2.6, "spin_magnetisation_T": 0.26, "orbital_moments_μB": {"spins along c": {"Pt": 0.0, "Cr": -0.039, "O1": 0.003, "O2": 0.002, "O3": 0.002}, "spins along a": {"Pt": 0.005, "Cr": -0.034, "O1": 0.002, "O2": 0.002, "O3": 0.001}}}, "ground_state": {"method": "r²SCAN", "program": "dft", "energy_above_hull_meV_per_atom": 14, "magnetic_order": "ferromagnetic"}, "notes_on_the_results": {"notes": ["These values may be far off, even in sign, since it is an insulator whose Cr has 2 of one spin's d orbitals, and none of the other's, over 80% full.", "Spin–orbit coupling is added to the collinear state by second variation. In r²SCAN the spin moments within atomic spheres are Pt −0.04, Cr 1.84, O2 −0.06 μB. Without spin–orbit coupling, and on a rough k-mesh, the gap is about 0.2 eV.", "The spins come out lying in the plane at right angles to c. Along c they cost 0.151 meV per magnetic atom more, so K = −0.271 MJ/m³, to within about 0.023 from the k-points and their smearing. In our tests on insulators semilocal functionals have missed by as much as this K, so which direction is easiest is in some doubt.", "In meV per magnetic atom, the energy along a less that along c is made of −0.152 from spin–orbit coupling in second variation and +0.001 from the dipolar fields between the atoms (without a sample's shape). Half the change in each element's spin–orbit energy is Pt −0.221, Cr +0.022, Ge +0.001, O +0.005. That splits what two elements cause together equally between them, and would add up to the first part if second order were exact.", "Orbital moments are means over a site's atoms, projected on orthogonalised (Löwdin) atomic orbitals, in second variation, and positive where parallel to the atom's spin.", "As a magnet it has no easy axis, and so no magnetic hardness.", "The dipolar part is summed over the spin density of the run without spin–orbit coupling. It leaves out each atom's field on itself, taking an atom to be all the points that lie nearest to it. With touching spheres as the atoms, it would be −0.001 meV per magnetic atom, in place of +0.001.", "In its projected form, r²SCAN sees the spin density only along the direction that is being tested, so a tilt of the spins away from that direction has no exchange field. Symmetry lets the spins cant when they lie along some of these directions. The projected form leaves out the energy of that canting, which can exceed the whole anisotropy, and reverse its sign. Second variation in the multicollinear form, which includes canting but can also give an ion a false anisotropy, above all one of spin ½, would make the whole energy along a less that along c −0.236 meV per magnetic atom, in place of −0.151.", "The finest k-mesh has 1,944 points, with a smearing of 0.05 eV. The directions are compared by their free energies at that smearing. The PAW data and the cutoff, of 627 eV, are the defaults of the DFT code.", "The remaining notes are on the crystal's structure and ground state.", "Without a U, the gap in r²SCAN of a compound with moments on an open d shell can be several times too narrow."]}, "run_times": {"this_property": ["r²SCAN single point (18 atoms, 72 k-points, spin-polarised): 2.8 min on 4 vCPUs (Intel Xeon).", "NumPy and SciPy, dipolar sum over the spin density: 47 s on 4 vCPUs (Intel Xeon).", "r²SCAN single point with force-theorem magnetic anisotropy, continued from the converged state, 3 runs (18 atoms, 72 k-points, spin-polarised): from 7.5 min (576-point k-mesh for the non-self-consistent bands) to 14 min (1,944-point k-mesh for the non-self-consistent bands) on 4 vCPUs (Intel Xeon), summing to 30 min.", "Together these used 2.3 vCPU-hours."]}}